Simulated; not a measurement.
{"formula": "Mg2AuBi", "space_group": "P4/mmm", "property": "plasma frequency and Fermi velocity", "method": {"name": "r²SCAN", "program": "The DFT code and BoltzTraP2 26.3.1", "known_error": "In our tests on 28 metals, its plasma frequencies missed the measured ones by 13% in the median and were mostly too high, most of all in the magnets Fe and FeSn, at 1.7 and 2.6 times the measured."}, "notes": ["BoltzTraP2 interpolated the bands from 544 irreducible k-points. The sums over the Fermi surface are at 300 K, without spin–orbit coupling. The plasma frequency is Drude's, unscreened. All electrons are taken to have one mean free path λ, which isn't calculated. Correlations that make electrons heavier are left out."], "values": {"plasma_frequency_eV": 8.13, "rms_fermi_velocity_1e5_m_per_s": 13.6, "resistivity_times_mean_free_path_1e-16_ohm_m2": 10.5, "lowest_plasma_frequency_eV": 7.1, "highest_plasma_frequency_eV": 8.59, "resistivity_times_mean_free_path_along_best_axis_1e-16_ohm_m2": 9.72, "resistivity_times_mean_free_path_along_worst_axis_1e-16_ohm_m2": 12.3}, "structure": {"cell": {"a": 3.372, "c": 7.761}, "sites": [["Mg", "2g", 0, 0, 0.1963], ["Au", "1c", 0.5, 0.5, 0], ["Bi", "1d", 0.5, 0.5, 0.5]], "relaxed_in": "r²SCAN", "starting_structure": "a calculated one from the Alexandria database"}, "ground_state": {"method": "r²SCAN", "program": "dft", "energy_above_hull_meV_per_atom": 97, "magnetic_order": "none"}, "notes_on_the_results": {"notes": ["The plasma frequency is 8.59 eV in the ab plane and 7.10 along c, with a root mean square of 8.13. On their own k-mesh, these sums have 0.30 states per eV and atom at the Fermi level.", "The resistivity times λ is 9.72 × 10⁻¹⁶ Ω m² in the ab plane and 12.3 along c, with a harmonic mean of 10.5."]}, "run_times": {"this_property": ["r²SCAN single point with band energies, 5 runs (4 atoms, 486 k-points): from 10 s (bands at 92 k-points) to 14 s (bands at 544 k-points) on 4 vCPUs (AMD EPYC), summing to 63 s.", "BoltzTraP2, band interpolation and Boltzmann transport, 3 runs (4 atoms, 4 bands): from 10 s (228 irreducible k-points) to 15 s (544 irreducible k-points) on 4 vCPUs (AMD EPYC), summing to 36 s.", "Together these used 6.6 vCPU-minutes."]}}